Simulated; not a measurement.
{"formula": "ThOTe", "space_group": "P4/nmm", "property": "relaxed structure and ground state", "method": {"name": "r²SCANh", "program": "dft", "in_general": "The crystal is relaxed with density functional theory in a plane-wave PAW code, using r²SCANh, a hybrid of r²SCAN with a tenth of exact exchange, with spin. DFT starts from a learned potential's guess (PET-MAD or PET-OMat) where that lies near the starting structure, and from the starting structure too where the guess goes far. A few collinear magnetic orders are tried wherever a moment survives, and the relaxation keeps the starting symmetry unless such an order lowers it. All this is at 0 K, for perfectly ordered crystals, without zero-point energy, spin–orbit coupling, a Hubbard U or long-range dispersion forces. Here r²SCAN relaxes each crystal first and searches its magnetic orders. r²SCANh then relaxes it again on a coarser k-mesh, and its energy is corrected to the usual mesh by the change that r²SCAN shows between the two. That leaves an error of about 2 meV per atom in an insulator, and up to 20 in a metal. Where both functionals give a crystal no moments and a gap of over 0.15 eV, and r²SCAN shows that the coarser mesh displaces its structure, that is corrected in the same way.", "caveats": ["Spin–orbit coupling, which is left out, may narrow this gap. In our tests on 257 tellurides, pooled over methods from PBE and r²SCAN to hybrids and G₀W₀, it took 0.2 eV off the gap in the median, and up to 0.6."]}, "notes": ["Thorium has no stable isotope, so this crystal is radioactive."], "structure": {"origin_choice": 2, "cell": {"a": 4.035, "c": 8.974}, "sites": [["Th", "2c", 0.25, 0.25, 0.1463], ["O", "2a", 0.75, 0.25, 0], ["Te", "2c", 0.25, 0.25, 0.6732]], "relaxed_in": "r²SCANh", "starting_structure": "a measured one from the Crystallography Open Database", "before_relaxation": {"space_group": "P4/nmm", "origin_choice": 2, "cell": {"a": 4.128, "c": 7.558}, "sites": [["Th", "2c", 0.25, 0.25, 0.1708], ["O", "2a", 0.75, 0.25, 0], ["Te", "2c", 0.25, 0.25, 0.6348]]}}, "values": {"volume_Å3_per_atom": 24.35, "density_g_per_cm3": 8.54, "formation_energy_eV_per_atom": -2.955, "band_gap_eV": 1.59, "least_direct_gap_eV": 1.59, "magnetic_order": "none"}, "measured": ["Measured at an unlisted temperature: a = 4.128 Å and c = 7.558 Å (Beck and Dausch, Zeitschrift für anorganische und allgemeine Chemie 571, 162, 1989; COD 1539644). The relaxed volume is 13.4% larger. In the measured cell, the relaxed fractional coordinates put every atom within 0.29 Å of its measured place."], "notes_on_the_results": {"notes": ["Relaxed ThOTe: space group P4/nmm, 6 atoms in the primitive cell, 24.35 Å³ per atom, 8.54 g/cm³", "Neighbours: Th has 4 O at 2.41 Å and 4 Te at 3.28 Å [ThO₄Te₄ square antiprism; 1 more Te at 4.25 Å]. O has 4 Th at 2.41 Å. Te has 4 Th at 3.28 Å. The shortest Th–Th distance is 3.88 Å.", "The strongest bonds, judged by their lengths, form layers, and the shortest contact between those is Te–Te at 4.22 Å.", "DFT ends in this structure both from the starting structure and from a learned potential's guess. Those two relaxations were in r²SCAN, from whose result r²SCANh went on.", "Formation energy: −2.955 eV per atom, from fcc Th (space group Fm-3m), O₂ molecules and trigonal Te (space group P3_121).", "Magnetism: no moments.", "r²SCAN had relaxed the crystal to 24.40 Å³ per atom.", "Band gap (r²SCANh): 1.59 eV, direct, at Γ. Spin–orbit coupling, which is left out, may narrow this gap. In our tests on 257 tellurides, pooled over methods from PBE and r²SCAN to hybrids and G₀W₀, it took 0.2 eV off the gap in the median, and up to 0.6. On this structure r²SCAN's gap is 1.09 eV, and direct."]}, "run_times": {"this_calculation": ["r²SCAN single point, 4 runs (6 atoms): from 6 s (64 k-points, spin-polarised) to 14 s (512 k-points) on 4 vCPUs (AMD EPYC), summing to 35 s.", "r²SCAN relaxation, 5 runs (6 atoms): from 8 s (128 k-points, 2 steps) to 15 s (294 k-points, 3 steps) on 4 vCPUs, summing to 57 s.", "r²SCANh relaxation (6 atoms, 75 k-points, 5 steps): 55 s on 16 vCPUs (AMD EPYC).", "r²SCAN single point with band energies, 2 runs (6 atoms, 64 k-points): 5 s (bands at 3 k-points) and 11 s (bands at 63 k-points) on 4 vCPUs (AMD EPYC).", "r²SCANh single point (6 atoms, 147 k-points): 12 s on 16 vCPUs (AMD EPYC).", "Together these used 25 vCPU-minutes."]}}